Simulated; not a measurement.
{"material": "amorphous SiO₂/largely crystalline HfO₂ with an oxide layer of 75% Sn and 25% Nb", "family": "dipole layers between amorphous silica and largely crystalline hafnia", "design": {"dopant": "Sn", "codopant": "Nb", "share": 25}, "added_cations_1e14_per_cm2": {"Nb": 1.81, "Sn": 5.44}, "method": "Learned potentials made this structure. NEP89 quenched the two films, and PET-MAD relaxed them, and then, with every mass set to 25 u, melted the middle of the stack at 5000 K, held it at 3200 K for 4.5 ps, cooled it to 1400 K in 9 ps and then to 100 K, and relaxed it. r²SCAN at 500 eV (PAW, Γ point, dipole correction) then relaxed it for up to 12 steps, towards 0.12 eV/Å. Atoms tagged 0 stayed where the potentials put them, and those tagged 2 moved as one body. The undoped stacks' and crystalline oxides' values were calculated beforehand in the DFT code, with the same PAW files. A threshold shift is the vacuum step of a blank, which is the same stack with a layer of HfO₂, less this stack's.", "check_against_measurements": "This method missed its check: for six elements, differences between mean shifts were 0.32 V off, where 0.25 was allowed and predicting no change gives 0.44. That supports a large change's direction, and not its size. The other quantities are unchecked. No measured shift was compared for Nb. No measured shift was compared for Sn.", "limits": "There is no silicon channel, gate metal or fixed charge, and the layer was put at the interface by hand. The potentials have no explicit long-range electrostatics. PET-MAD's energies favour large dipoles more than r²SCAN's do, so it probably exaggerates differences between layers. The slab's free faces can set its gap. The melt's height is fixed by an assumed volume for each oxide, which the added thickness mostly repeats.", "note": "This is one small glass. Its step scatters from glass to glass by 0.6 to 1.2 V, depending on the layer, so only the mean of many is a prediction. A state's shares are as the DFT code divides it among the atoms, and another division would give other shares.", "zero_of_the_shifts": "The blank only adds HfO₂ to HfO₂, which should shift nothing, yet its vacuum step lies 0.26 ± 0.05 V from that of the stack with no layer, for an unknown cause. So the zero of these shifts is unsure by about that much, and those from the blank were mostly more negative than the measured ones. This layer's mean shift is negative from the blank and positive from the stack with no layer, so the calculation doesn't show which way it moves a threshold.", "threshold_shift_of_all_cells_V": {"mean": -0.129, "standard_error": 0.076, "cells": 112, "mean_from_the_stack_with_no_layer": 0.129}, "r2SCAN": {"vacuum_step_hafnia_less_silica_eV": -2.408, "slab_gap_eV": 2.775, "highest_filled_state_shares": {"O": 0.96, "Si": 0.01, "Hf": 0.01, "Sn": 0.02, "Nb": 0.0}, "lowest_empty_state_shares": {"O": 0.49, "Si": 0.01, "Hf": 0.12, "Sn": 0.26, "Nb": 0.12}, "threshold_shift_V": 0.993, "largest_force_left_eV_per_angstrom": 0.099, "dopants": {"Nb": {"effective_coordination_number": 4.93, "oxygen_bond_angstrom": 1.959, "share_of_its_oxygens_on_Si": 0.0, "share_of_its_oxygens_on_Hf": 0.83}, "Sn": {"effective_coordination_number": 5.05, "oxygen_bond_angstrom": 2.03, "share_of_its_oxygens_on_Si": 0.21, "share_of_its_oxygens_on_Hf": 0.68}}, "Si_O_Si_bridges": 45, "oxygens_on_one_Si": 6, "O_O_bonds": 0}, "structure_from_the_learned_potentials": {"cell_angstrom": [10.5, 10.5, 29.0], "elements": "O O O O O Si Si O Si Si Si O Si Si O O O Si O Si Si O O Si Si Si O O O O O Si O O O O O O O O Si O O O Si O O O O O O O O Si O O O Si Si O Si Si Si O Si O Si O O O O O Hf O O O Hf O Hf O O O O O O O Hf O O O Hf Hf O O O O Hf O O O O O O Hf Hf O Hf O Hf O O Hf O O Hf Hf O O Hf O Hf O Hf O Hf O Hf O O Hf O Hf O O Hf O O O O O O O Hf Hf Sn O O Sn O O O Sn Nb Sn O O Sn O Nb O O O O O O O O O Sn", "tags": "1010110000001111001011010011000100110011101000010101110010110100101101102112222212121122122122212121111111122221112221122112111222121212212112111111111111111111111111111", "positions_angstrom": [[0.049, 7.69, 11.174], [6.463, 9.793, 5.198], [8.533, 6.297, 12.102], [7.145, 3.904, 5.578], [7.056, 4.222, 11.993], [9.33, 0.755, 8.944], [5.062, 9.721, 6.036], [4.737, 3.018, 6.122], [2.286, 0.317, 6.115], [1.471, 7.931, 7.384], [6.609, 5.971, 8.471], [3.157, 4.156, 7.852], [3.999, 5.016, 11.286], [9.324, 7.691, 12.237], [1.315, 8.22, 8.997], [6.495, 4.666, 14.553], [5.326, 6.929, 8.096], [5.747, 4.28, 6.313], [4.421, 6.564, 11.486], [3.699, 2.698, 7.311], [0.53, 8.946, 10.234], [4.752, 3.884, 10.363], [3.79, 0.089, 5.479], [5.977, 3.976, 13.193], [8.681, 3.822, 6.146], [6.807, 9.943, 8.465], [9.859, 9.873, 9.572], [6.11, 8.342, 12.372], [4.597, 8.189, 5.926], [6.177, 4.528, 7.864], [0.676, 4.201, 8.49], [4.095, 2.402, 10.068], [8.748, 3.639, 7.766], [8.982, 10.395, 5.258], [2.567, 5.138, 10.422], [6.891, 5.951, 10.044], [1.889, 9.407, 6.827], [8.011, 6.479, 7.75], [9.801, 2.128, 9.669], [7.685, 0.748, 8.914], [2.166, 4.106, 9.189], [4.516, 2.015, 8.53], [5.913, 2.375, 13.342], [9.978, 0.842, 7.475], [9.97, 1.032, 5.859], [5.452, 10.163, 7.575], [8.366, 7.775, 5.435], [2.472, 2.656, 9.916], [2.732, 6.909, 7.132], [1.208, 9.967, 11.297], [0.962, 0.732, 5.251], [1.911, 0.507, 14.246], [4.429, 1.415, 11.316], [4.546, 7.823, 12.485], [9.45, 2.54, 5.499], [2.49, 1.681, 6.989], [4.483, 7.75, 14.152], [7.912, 9.303, 5.776], [6.949, 9.327, 11.366], [6.512, 9.103, 9.817], [9.066, 6.73, 6.49], [7.912, 5.226, 11.085], [4.341, 6.862, 6.787], [4.889, 5.607, 5.882], [5.457, 1.05, 12.568], [9.337, 5.275, 5.808], [9.722, 3.632, 9.055], [6.72, 0.352, 11.818], [0.046, 7.358, 6.82], [4.458, 4.472, 12.781], [9.105, 4.545, 10.232], [7.828, 9.237, 7.41], [9.499, 9.413, 22.262], [3.927, 5.919, 20.123], [6.627, 2.612, 19.521], [0.111, 0.664, 21.983], [6.83, 7.663, 23.354], [5.679, 2.413, 23.793], [4.239, 2.412, 22.273], [2.871, 9.405, 23.735], [6.695, 9.414, 19.835], [0.426, 5.914, 23.799], [6.698, 4.69, 17.669], [5.679, 5.917, 23.793], [0.258, 1.84, 16.279], [9.176, 2.41, 20.105], [6.831, 4.164, 23.359], [2.869, 5.908, 23.747], [1.419, 2.429, 19.901], [0.112, 4.162, 21.986], [9.496, 2.414, 22.265], [2.485, 7.627, 19.709], [2.834, 0.662, 21.788], [5.359, 4.162, 21.977], [2.87, 2.404, 23.752], [6.215, 0.613, 18.164], [9.497, 5.914, 22.262], [3.959, 2.289, 20.064], [0.427, 2.411, 23.802], [3.735, 0.478, 18.152], [1.144, 0.581, 18.179], [1.409, 9.392, 20.046], [4.083, 4.168, 18.283], [4.88, 2.187, 18.267], [0.049, 5.94, 17.973], [2.287, 4.083, 14.703], [10.429, 9.372, 18.461], [5.36, 7.66, 21.967], [4.242, 5.91, 22.272], [2.836, 7.65, 21.787], [8.118, 2.417, 23.731], [5.151, 6.013, 18.379], [10.047, 9.575, 16.383], [2.481, 9.291, 16.353], [1.579, 7.659, 23.372], [1.577, 4.158, 23.378], [8.087, 4.163, 21.774], [1.411, 5.777, 19.657], [2.141, 0.713, 16.189], [8.086, 0.668, 21.773], [6.828, 0.664, 23.356], [9.209, 5.987, 20.005], [2.505, 0.562, 19.758], [8.118, 9.414, 23.723], [2.584, 4.154, 19.706], [3.437, 2.393, 16.573], [7.68, 0.785, 19.661], [2.834, 4.151, 21.794], [0.428, 9.411, 23.8], [4.244, 9.41, 22.265], [9.016, 0.796, 18.122], [1.579, 0.66, 23.374], [1.033, 7.743, 18.268], [0.115, 7.664, 21.978], [7.857, 4.268, 19.583], [5.679, 9.413, 23.786], [8.119, 5.917, 23.726], [1.518, 6.074, 16.486], [8.089, 7.661, 21.771], [9.187, 9.408, 20.077], [6.338, 7.699, 18.157], [5.357, 0.664, 21.971], [0.009, 2.419, 18.414], [8.922, 7.936, 15.62], [7.801, 4.463, 16.016], [4.971, 0.051, 13.758], [3.994, 9.414, 20.114], [7.842, 7.627, 19.662], [9.639, 7.94, 13.785], [8.452, 8.948, 11.694], [3.855, 7.703, 18.232], [2.847, 7.484, 15.662], [2.756, 4.351, 16.316], [5.996, 9.134, 14.757], [9.316, 4.116, 18.124], [9.221, 5.867, 16.109], [2.032, 9.499, 13.016], [1.81, 7.805, 14.003], [5.229, 9.332, 18.388], [1.391, 3.948, 17.837], [7.915, 2.502, 15.911], [5.145, 9.381, 16.528], [6.618, 5.889, 19.901], [7.846, 9.994, 15.14], [9.081, 7.694, 17.948], [4.048, 5.887, 16.316], [3.594, 8.973, 11.94], [7.077, 7.557, 15.259], [8.998, 0.85, 16.026]]}, "structure_after_r2SCAN": {"cell_angstrom": [10.5, 10.5, 29.0], "elements": "O O O O O Si Si O Si Si Si O Si Si O O O Si O Si Si O O Si Si Si O O O O O Si O O O O O O O O Si O O O Si O O O O O O O O Si O O O Si Si O Si Si Si O Si O Si O O O O O Hf O O O Hf O Hf O O O O O O O Hf O O O Hf Hf O O O O Hf O O O O O O Hf Hf O Hf O Hf O O Hf O O Hf Hf O O Hf O Hf O Hf O Hf O Hf O O Hf O Hf O O Hf O O O O O O O Hf Hf Sn O O Sn O O O Sn Nb Sn O O Sn O Nb O O O O O O O O O Sn", "tags": "1010110000001111001011010011000100110011101000010101110010110100101101102112222212121122122122212121111111122221112221122112111222121212212112111111111111111111111111111", "positions_angstrom": [[-0.015, 7.706, 11.089], [6.463, 9.793, 5.198], [8.493, 6.291, 12.067], [7.145, 3.904, 5.578], [7.01, 4.185, 11.936], [9.293, 0.762, 8.921], [5.062, 9.721, 6.036], [4.737, 3.018, 6.122], [2.286, 0.317, 6.115], [1.471, 7.931, 7.384], [6.609, 5.971, 8.471], [3.157, 4.156, 7.852], [3.962, 5.029, 11.193], [9.29, 7.683, 12.172], [1.3, 8.213, 8.977], [6.35, 4.736, 14.43], [5.326, 6.929, 8.096], [5.747, 4.28, 6.313], [4.478, 6.554, 11.288], [3.699, 2.698, 7.311], [0.454, 8.953, 10.141], [4.724, 3.877, 10.32], [3.79, 0.089, 5.479], [5.877, 3.996, 13.091], [8.681, 3.822, 6.146], [6.807, 9.943, 8.465], [9.741, 9.832, 9.509], [6.035, 8.398, 12.312], [4.597, 8.189, 5.926], [6.177, 4.528, 7.864], [0.676, 4.201, 8.49], [4.052, 2.406, 10.031], [8.748, 3.639, 7.766], [8.982, 10.395, 5.258], [2.524, 5.153, 10.386], [6.888, 5.948, 10.036], [1.889, 9.407, 6.827], [8.011, 6.479, 7.75], [9.797, 2.115, 9.663], [7.65, 0.776, 8.9], [2.15, 4.111, 9.163], [4.516, 2.015, 8.53], [5.76, 2.401, 13.286], [9.978, 0.842, 7.475], [9.97, 1.032, 5.859], [5.452, 10.163, 7.575], [8.366, 7.775, 5.435], [2.438, 2.664, 9.892], [2.732, 6.909, 7.132], [1.142, 10.037, 11.118], [0.962, 0.732, 5.251], [1.81, 0.613, 13.935], [4.348, 1.392, 11.248], [4.472, 7.823, 12.257], [9.45, 2.54, 5.499], [2.49, 1.681, 6.989], [4.324, 7.724, 13.909], [7.912, 9.303, 5.776], [6.932, 9.378, 11.344], [6.508, 9.11, 9.812], [9.066, 6.73, 6.49], [7.894, 5.201, 11.059], [4.341, 6.862, 6.787], [4.889, 5.607, 5.882], [5.354, 1.073, 12.494], [9.337, 5.275, 5.808], [9.723, 3.621, 9.048], [6.671, 0.393, 11.817], [0.046, 7.358, 6.82], [4.361, 4.52, 12.704], [9.104, 4.525, 10.234], [7.828, 9.237, 7.41], [9.179, 9.437, 21.884], [3.628, 5.952, 19.748], [6.327, 2.617, 19.178], [-0.208, 0.688, 21.605], [6.51, 7.687, 22.975], [5.359, 2.437, 23.414], [3.92, 2.436, 21.895], [2.551, 9.429, 23.357], [6.407, 9.42, 19.462], [0.107, 5.938, 23.42], [6.405, 4.663, 17.366], [5.36, 5.941, 23.414], [0.029, 1.887, 15.928], [8.882, 2.436, 19.73], [6.511, 4.188, 22.98], [2.55, 5.932, 23.368], [1.123, 2.468, 19.534], [-0.208, 4.186, 21.608], [9.176, 2.438, 21.887], [2.182, 7.637, 19.327], [2.514, 0.686, 21.409], [5.039, 4.186, 21.598], [2.551, 2.428, 23.373], [5.922, 0.622, 17.818], [9.178, 5.938, 21.883], [3.665, 2.304, 19.695], [0.107, 2.435, 23.424], [3.447, 0.526, 17.772], [0.847, 0.629, 17.855], [1.129, 9.412, 19.667], [3.786, 4.179, 17.938], [4.609, 2.227, 17.908], [-0.144, 5.902, 17.592], [1.968, 4.124, 14.332], [10.146, 9.41, 18.132], [5.041, 7.684, 21.589], [3.922, 5.934, 21.894], [2.517, 7.674, 21.409], [7.798, 2.441, 23.352], [4.842, 6.013, 18.003], [9.865, 9.648, 16.058], [2.186, 9.318, 16.056], [1.259, 7.683, 22.994], [1.258, 4.182, 23.0], [7.767, 4.187, 21.395], [1.126, 5.786, 19.334], [1.894, 0.74, 15.874], [7.767, 0.692, 21.395], [6.508, 0.688, 22.978], [8.9, 5.998, 19.624], [2.218, 0.596, 19.383], [7.798, 9.438, 23.345], [2.291, 4.171, 19.34], [3.163, 2.443, 16.217], [7.403, 0.792, 19.285], [2.515, 4.175, 21.416], [0.108, 9.435, 23.421], [3.924, 9.434, 21.886], [8.729, 0.815, 17.749], [1.26, 0.684, 22.996], [0.689, 7.732, 17.93], [-0.205, 7.688, 21.6], [7.536, 4.282, 19.229], [5.359, 9.437, 23.408], [7.799, 5.941, 23.347], [1.316, 6.114, 16.149], [7.769, 7.685, 21.393], [8.888, 9.483, 19.737], [6.013, 7.7, 17.829], [5.037, 0.688, 21.593], [-0.282, 2.433, 18.05], [8.7, 7.981, 15.419], [7.675, 4.445, 15.833], [4.766, 0.055, 13.608], [3.694, 9.424, 19.724], [7.531, 7.628, 19.296], [9.629, 7.905, 13.711], [8.412, 8.976, 11.72], [3.523, 7.693, 17.82], [2.656, 7.531, 15.372], [2.498, 4.363, 15.924], [5.814, 9.089, 14.49], [8.972, 4.101, 17.714], [9.045, 5.897, 15.866], [2.061, 9.586, 12.762], [1.75, 7.86, 13.646], [4.941, 9.356, 18.042], [1.07, 4.01, 17.474], [7.726, 2.504, 15.564], [4.863, 9.37, 16.198], [6.308, 5.904, 19.56], [7.636, 9.968, 14.862], [8.734, 7.833, 17.625], [3.813, 5.863, 15.954], [3.558, 8.966, 11.64], [6.883, 7.535, 15.025], [8.797, 0.868, 15.649]]}, "run_times": ["melt and quench of 2 cells with the learned potential PET-MAD, 64 runs (169 atoms): 3,264 to 5,570 s each on 4 vCPUs (AMD EPYC, Intel Xeon).", "r²SCAN relaxation, 126 runs (169 atoms): 157 to 1,310 s each on 16 vCPUs (AMD EPYC, Intel Xeon).", "HSE06 single point, 3 runs (169 atoms): 434 to 859 s each on 16 vCPUs (AMD EPYC, Intel Xeon)."]}